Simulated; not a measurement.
{"formula": "Nd2Te3", "space_group": "Pnma", "property": "relaxed structure and ground state", "method": {"name": "r²SCAN", "program": "our DFT code", "spin_orbit_shift_from": {"band gap": "r²SCAN+SOC in VASP", "formation energy": "r²SCAN+SOC in VASP"}, "in_general": "The crystal is relaxed with density functional theory in our DFT code, a plane-wave PAW code, using r²SCAN, a meta-GGA functional, with spin. DFT starts from a learned potential's guess (PET-MAD or PET-OMat) where that lies near the starting structure, and from the starting structure too where the guess goes far. A few collinear magnetic orders are tried wherever a moment survives, and the relaxation keeps the starting symmetry unless such an order lowers it. All this is at 0 K, for perfectly ordered crystals, without zero-point energy, spin–orbit coupling, a Hubbard U or long-range dispersion forces.", "caveats": ["The edges weren't searched for, so the gap with spin–orbit coupling may be narrower.", "Holding 4f in the core leaves false steps in formation energy. Beyond La's own error against measurement, our sesquioxides in plain r²SCAN are bound too weakly by 0.4 eV for each Pr, 0.25 for Nd and 0.1 for Sm, and too strongly by up to 0.1 for Tb to Er and 0.2 for Tm.", "The steps are smaller in alloys. The energy above competing phases mostly cancels these steps. A frozen 4f shell overstates the lanthanides' contraction. In our r²SCAN tests against measured cells, insulators' volumes were typically 2% too large with Pr or Nd and 1 to 2% too small with Dy to Tm, against 0.5% too large with Y, La or Lu.", "Our PAW files hold the 4f electrons of Nd in the core, as those of a trivalent ion, so its 4f moments and levels are left out unless a method treats that shell by name."]}, "notes": ["Nd is calculated as trivalent, with its 4f electrons held in the core, so their moment and levels are left out. Its PAW file is pslibrary's, regenerated by Quantum ESPRESSO 7.5's atomic code with an added f projector that was set by agreement with VASP.", "Holding 4f in the core leaves false steps in formation energy. Beyond La's own error against measurement, our sesquioxides in plain r²SCAN are bound too weakly by 0.4 eV for each Pr, 0.25 for Nd and 0.1 for Sm, and too strongly by up to 0.1 for Tb to Er and 0.2 for Tm. Gd's and Lu's, with 4f in the valence, are 0.15 and 0.2 too weak on that scale. The steps are smaller in alloys. The energy above competing phases mostly cancels these steps. A frozen 4f shell overstates the lanthanides' contraction. In our r²SCAN tests against measured cells, insulators' volumes were typically 2% too large with Pr or Nd and 1 to 2% too small with Dy to Tm, against 0.5% too large with Y, La or Lu."], "values": {"volume_Å3_per_atom": 33.07, "density_g_per_cm3": 6.74, "formation_energy_eV_per_atom": -1.735, "band_gap_eV": 0.21, "least_direct_gap_eV": 0.21, "formation_energy_with_spin_orbit_eV_per_atom": -1.719, "band_gap_with_spin_orbit_eV": 0.05, "magnetic_order_without_4f_moments": "none"}, "structure": {"cell": {"a": 12.345, "b": 4.435, "c": 12.081}, "sites": [["Nd", "4c", 0.016, 0.25, 0.1874], ["Nd", "4c", 0.1956, 0.25, 0.4989], ["Te", "4c", 0.119, 0.25, 0.9435], ["Te", "4c", 0.2748, 0.25, 0.1969], ["Te", "4c", 0.4569, 0.25, 0.8759]], "relaxed_in": "r²SCAN", "starting_structure": "a measured one from the Crystallography Open Database", "before_relaxation": {"space_group": "Pnma", "cell": {"a": 12.186, "b": 4.387, "c": 11.869}, "sites": [["Nd", "4c", 0.0153, 0.25, 0.1876], ["Nd", "4c", 0.196, 0.25, 0.4993], ["Te", "4c", 0.1196, 0.25, 0.9431], ["Te", "4c", 0.274, 0.25, 0.2], ["Te", "4c", 0.4562, 0.25, 0.8764]]}}, "measured": ["Measured at 153 K: a = 12.186 Å, b = 4.387 Å and c = 11.869 Å (Ijjaali and Ibers, Acta Crystallographica C, 2002; COD 2012921). The relaxed volume is 4.2% larger. In the measured cell, the relaxed fractional coordinates put every atom within 0.04 Å of its measured place."], "notes_on_the_results": {"notes": ["Relaxed Nd₂Te₃: space group Pnma, 20 atoms in the primitive cell, 33.07 Å³ per atom, 6.74 g/cm³", "Neighbours: Nd1 has 7 Te at 3.19 to 3.29 Å. Nd2 has 8 Te (7 at 3.26 to 3.31 and 1 at 3.78 Å). Te1 has 5 Nd (2 at 3.19, 1 at 3.21 and 2 at 3.26 Å). Te2 has 5 Nd (4 at 3.20 to 3.29 and 1 at 3.78 Å). Te3 has 5 Nd (2 at 3.20, 2 at 3.27 and 1 at 3.31 Å).", "Formation energy: −1.735 eV per atom, from double hcp Nd (space group P6_3/mmc) and trigonal Te (space group P3_121).", "Magnetism: no moments survive from a start with parallel spins. Nd's 4f moment is left out, since its 4f electrons are held in the core.", "Band gap (r²SCAN): 0.21 eV, direct, at Γ.", "Band gap in VASP's r²SCAN, with spin–orbit coupling: 0.05 eV, against 0.21 eV without it. The edges weren't searched for, so the gap with it may be narrower. The gaps alone don't show whether the coupling has inverted the bands. The same change would take the gap in our DFT code's r²SCAN to 0.05 eV, and leave it direct, or nearly so.", "In VASP's r²SCAN the coupling raises the formation energy by 0.016 eV per atom, which would take the value in our DFT code's r²SCAN to −1.719."]}, "run_times": {"this_calculation": ["The learned potential PET-OMat, first guess at the structure, which DFT may not use (20 atoms): 19 s on 4 vCPUs (Intel Xeon).", "Our DFT code, r²SCAN single point, 3 runs (20 atoms, 20 k-points): from 8 s (light settings) to 22 s (spin-polarised) on 4 vCPUs (AMD EPYC), summing to 44 s.", "Our DFT code, r²SCAN single point, 2 runs (20 atoms): 9 s (81 k-points) and 11 s (96 k-points) on 16 vCPUs (AMD EPYC).", "Our DFT code, r²SCAN relaxation (20 atoms, 32 k-points, 5 steps): 23 s on 16 vCPUs (AMD EPYC).", "Our DFT code, r²SCAN single point with band energies (20 atoms, 40 k-points, bands at 48 k-points): 15 s on 16 vCPUs (AMD EPYC).", "Our DFT code, r²SCAN single point with band energies (20 atoms, 40 k-points, bands at 4 k-points): 20 s on 4 vCPUs (AMD EPYC)."]}}